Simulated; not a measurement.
{"formula": "Ba5Cu2S6", "space_group": "Pbam", "property": "Bader charges", "method": {"name": "r²SCAN+rVV10, with Bader's analysis of the density", "program": "our DFT code", "known_error": "In our tests on over 100 crystals, our DFT code's and VASP's mean charges of an element differed by 0.01 e in the median, and by about 0.3 e at most, in perchlorates, where our DFT code's match a calculation with all the electrons."}, "notes": ["Sites are numbered by element in the order of the structure's list, and are given only where an element's atoms differ by 0.05 e or more.", "A Bader charge is not an oxidation state: in a salt it's usually smaller, and in an alloy it also counts how the atoms share the space.", "Our own script averages the atoms' charges, and gives any maximum of the density on a bond between two like atoms of a non-metal or metalloid to those atoms.", "The remaining notes are on the crystal's structure and ground state.", "r²SCAN+rVV10 puts Cu's and Ag's filled d levels too high, so such a compound's gap is typically 0.6 to 1.1 eV too narrow, and can close."], "values": {"mean_charges_e": {"Ba": 1.45, "Cu": 0.35, "S": -1.32}, "charges_of_unlike_sites_e": {"Ba1": 1.49, "Ba2": 1.44, "Ba3": 1.43, "S1": -1.19, "S2": -1.33, "S3": -1.44}, "mean_basin_volumes_Å3": {"Ba": 27.1, "Cu": 16.9, "S": 33.1}}, "structure": {"cell": {"a": 12.394, "b": 14.407, "c": 4.12}, "sites": [["Ba", "2a", 0, 0, 0], ["Ba", "4g", 0.1384, 0.4494, 0], ["Ba", "4g", 0.151, 0.7459, 0], ["Cu", "4h", 0.0671, 0.2595, 0.5], ["S", "4g", 0.1059, 0.2053, 0], ["S", "4h", 0.0512, 0.6124, 0.5], ["S", "4h", 0.1719, 0.9149, 0.5]], "relaxed_in": "r²SCAN+rVV10", "starting_structure": "a calculated one from the Alexandria database"}, "ground_state": {"method": "r²SCAN+rVV10", "program": "our DFT code", "energy_above_hull_meV_per_atom": 106, "magnetic_order": "none"}, "run_times": {"this_property": ["Our DFT code, r²SCAN+rVV10 single point with Bader charges (26 atoms, 81 k-points): 28 s on 16 vCPUs (AMD EPYC)."]}}